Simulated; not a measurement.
{"formula": "ZrSiS0.75Se0.25", "space_group": "P4/nmm", "property": "random alloy", "of": {"alloy": "ZrSiS1-xSex", "x": 0.25}, "method": {"name": "r²SCAN on a special quasirandom cell of 60 atoms, at 0 K and without the entropy of mixing", "program": "The DFT code, and icet 4.0 for the arrangement", "known_error": "We have no test on such alloys, and in our tests on eight alloys of two metals, the mixing energy missed the measured or fitted one by 17 meV per atom on average, and by 48 in Cu–Au."}, "notes": ["Neither end member was found to have moments, and the cell was calculated without spin."], "values": {"mixing_energy_meV_per_atom": 7.3, "interaction_parameter_eV_per_shared_site": 0.117, "formation_energy_eV_per_atom": -1.312, "density_g_per_cm3": 5.16, "volume_Å3_per_atom": 17.49, "volume_above_vegards_law_percent": -0.1}, "structure": {"origin_choice": 2, "cell": {"a": 3.569, "c": 8.241}, "sites": [["Zr", "2c", 0.25, 0.25, 0.2641], ["Si", "2a", 0.75, 0.25, 0], [{"S": 0.75, "Se": 0.25}, "2c", 0.25, 0.25, 0.6242]], "relaxed_in": "r²SCAN", "starting_structure": "one between the relaxed ZrSiS and ZrSiSe, both begun in the structure of ZrSiS, which is a measured one from the Crystallography Open Database"}, "ground_state": {"method": "r²SCAN", "program": "dft", "energy_above_hull_meV_per_atom": 7}, "notes_on_the_results": {"notes": ["The mixing energy takes the end members on the cell's own k-points, and would be 6.5 meV per atom with them on their usual meshes. In our tests on small cells of metals, the k-points left errors of up to 4 meV per atom in the mixing energy.", "The structure is the supercell's average, in ZrSiS's symmetry, and the atoms lie up to 0.06 Å from its sites. A learned potential took the relaxation's first steps, and DFT finished it.", "The formation energy is relative to ω-Zr (lower in r²SCAN than its usual form), diamond Si, orthorhombic S₈ and trigonal Se."]}, "run_times": {"this_property": ["r²SCAN single point, 5 runs (6 atoms): from 5 s (294 k-points, light settings) to 10 s (100 k-points, spin-polarised) on 4 vCPUs (AMD EPYC), summing to 38 s.", "r²SCAN relaxation (6 atoms, 384 k-points, 5 steps): 12 s on 4 vCPUs (AMD EPYC).", "r²SCAN single point with band energies, 3 runs (6 atoms, 432 k-points): from 6 s (bands at 10 k-points) to 12 s (bands at 205 k-points) on 4 vCPUs (AMD EPYC), summing to 26 s.", "r²SCAN single point with band energies (6 atoms, 432 k-points, bands at 620 k-points): 11 s on 16 vCPUs (AMD EPYC).", "The learned potential PET-MAD, first guess at the structure, which DFT may not use (6 atoms): 16 s on 4 vCPUs (AMD EPYC).", "r²SCAN single point, 10 runs (6 atoms): from 6 s (294 k-points, light settings) to 19 s (1,250 k-points) on 4 vCPUs (AMD EPYC), summing to 1.7 min.", "r²SCAN single point (60 atoms, 5×5×5 k-mesh): 2.9 min on 16 vCPUs (AMD EPYC).", "r²SCAN relaxation, 3 runs (6 atoms): from 13 s (128 k-points, 6 steps) to 23 s (384 k-points, 7 steps) on 4 vCPUs (AMD EPYC), summing to 55 s.", "r²SCAN relaxation (60 atoms, 48 k-points, 5 steps): 2.5 min on 16 vCPUs (AMD EPYC).", "r²SCAN single point with band energies, 3 runs (6 atoms, 384 k-points): from 9 s (bands at 48 k-points) to 10 s (bands at 57 k-points) on 4 vCPUs (AMD EPYC), summing to 29 s.", "r²SCAN single point with band energies (6 atoms, 384 k-points, bands at 552 k-points): 9 s on 16 vCPUs (AMD EPYC).", "The learned potential PET-MAD, relaxations of the shaken end members, with the choice of their supercell, 2 runs: 22 s (60 atoms) and 59 s (120 atoms) on 4 vCPUs (AMD EPYC).", "HSE06 single point with band energies, 2 runs (6 atoms, bands at 6 k-points): 11 s (144 k-points) and 15 s (128 k-points) on 16 vCPUs (AMD EPYC).", "icet and the learned potential PET-MAD, search for a special quasirandom structure, and its relaxation to start DFT from (60 atoms): 25 s on 4 vCPUs (AMD EPYC).", "Together these used 2.0 vCPU-hours.", "Its runs, timed or not, include those on its pure end members."]}}